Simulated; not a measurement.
{"formula": "Zr3O3N2", "space_group": "Cmcm", "property": "point defect", "of": {"defect": "Dy on Zr's site", "site": ["Zr", "4c", 0, 0.1909, 0.25]}, "method": {"name": "r²SCAN supercell at one k-point, searched from several starting structures in PBEsol, corrected for its size, and set against HSE06's band edges, with the 4f electrons of Dy held in the core, as many as Dy³⁺ has", "program": "VASP 6.6.1, with our DFT code for the band edges and the permittivity, and pydefect 0.10.1 for the correction", "known_error": "This sort of defect wasn't checked systematically, but donors' levels deeper than 0.1 eV were 0.4 eV from measured ones on average, and anion vacancies' 0.6 eV; any level at which the 4f shell of Dy gains or loses an electron is missing, and so is any charge that needs one, and localised holes were up to 0.8 eV too deep; formation energies were 0.5 eV off for Schottky and Frenkel pairs, nearly all in halides, and a like calculation of neutral oxygen vacancies was 0.8 eV off."}, "notes": ["Charges from +1 to −1 were calculated, in a supercell of 80 atoms whose images lie 10.6 Å apart. There, at one mean-value k-point, away from Γ, VASP relaxed eleven defect structures with PBEsol, and then, with r²SCAN, the best at each charge that the defect held. A relaxation stops, often at its first step in the second functional, once it is predicted to gain under 4 meV more in the first or 8 meV in the second, and that gain is counted. One that runs out of steps may have up to 50 meV left. The size correction (after Kumagai and Oba) uses a static permittivity of 13 to 25 by axis. Of two sites it is on the one that is lowest at a charge of −1, by 0.25 eV in PBEsol. Its other charges were started only there, and on another site its levels may differ.", "The 4f electrons of Dy are held in the core, so any band edge, level or trapping that they would bring is left out.", "The remaining notes are on the crystal's structure and ground state.", "The gap in r²SCAN is typically 20 to 30% too narrow, by our tests."], "caution": "Some of these results are doubtful; see the notes after them.", "values": {"host_band_gap_eV": 4.08, "stable_charges": [0, -1], "further_charges_may_be_stable": true, "transition_levels": [{"charges": "0/-1", "above_valence_band_eV": 0.45, "below_conduction_band_eV": 3.63, "kind": "hole localised at the defect"}], "formation_energy_with_fermi_level_at_valence_band_top_eV": {"0": 2.94, "-1": 3.39}, "formation_energy_with_fermi_level_in_mid_gap_eV": 1.35, "growth_for_these_energies": {"favours_the_defect": "most", "chemical_potentials_from_elements_at_0_K_eV": {"Dy": -3.72, "Zr": -2.9}, "in_equilibrium_with": ["the phases into which the crystal would decompose, in its place", "N₂ gas at 1000 K and 1 bar", "solid ZrO₂ from the Materials Project", "solid Zr₂ON₂ from the Materials Project", "solid Dy₄Zr₃O₁₂ (structure by analogy)"]}, "unpaired_electrons_outside_4f_shells": {"0": 1, "-1": 0}}, "structure": {"cell": {"a": 4.048, "b": 10.643, "c": 10.646}, "sites": [["Zr", "4c", 0, 0.1909, 0.25], ["Zr", "8f", 0, 0.1434, 0.5577], ["O", "4c", 0, 0.753, 0.25], ["O", "8f", 0, 0.0436, 0.1156], ["N", "8f", 0, 0.2987, 0.0789]], "relaxed_in": "r²SCAN", "starting_structure": "a calculated one from the Materials Project"}, "ground_state": {"method": "r²SCAN", "program": "our DFT code", "energy_above_hull_meV_per_atom": 7, "magnetic_order": "none"}, "notes_on_the_results": {"notes": ["Aligned by the mean electrostatic potential, HSE06's valence-band top lies 0.53 eV below r²SCAN's, and its conduction-band bottom 0.30 eV above r²SCAN's, whose gap is 3.25 eV with the supercell's settings. Unless it is said below, a deep level stays put while those edges move, so its depth changes by that edge's shift.", "At the level (0/−1) the hole is localised on a single N (one with 1 Dy and 3 Zr neighbours). Its energy is taken from the orbital that it empties, in the distorted cell with that orbital filled, since r²SCAN would spread it out, and moves with the valence-band top from r²SCAN to HSE06. In our tests holes that spread this far over their neighbours came out 0.2 to 0.3 eV too deep in a cell of the usual size. It isn't known whether the defect can turn positive, since no starting structure put a second hole into the first one's distortion.", "At a charge of −1, it has 4 O at 2.19 to 2.24 Å and 2 N at 2.30 Å, where Zr had 4 O at 2.13 Å and 2 N at 2.15 Å. At a charge of 0 the defect has the localised hole. 40% of its orbital is on one N, with 13% on one Dy and 7% on another N nearby. The first N's 3 bonds to Zr, of 2.10 to 2.18 Å, lengthen by between 0.06 and 0.10 Å, and its bond to Dy, of 2.30 Å, hardly changes.", "These energies put the crystal 7 meV per atom above its competing phases of other formulas, which is within the functional's error, so it is taken as level with them, which narrows the chemical potentials' range or fixes them.", "The following capture's numbers are only for information, and aren't settled, since the carrier is loosely trapped, and in GaN such a one's emission came out 0.8 eV too low. At a charge of 0 the defect can capture an electron from the conduction-band bottom, which frees 3.63 eV. The atoms then move, by 1.3 amu^½ Å in mass-weighted distance, and give 0.54 eV to phonons, so the emission peaks at 3.09 eV. Of that relaxation, 0.21 eV is the correction for the cell's size, mostly for the ions' polarisation beyond it. The motion and its forces are only those within the cell. By the forces that set off that motion, the phonons' mean energy is 61 meV, and so the Huang–Rhys factor is 8.9. That makes the band 0.43 eV wide at half its height in the cold, and 0.47 eV at 300 K. The two states' parabolas cross 4.4 eV up, which is the classical barrier to capture without light. Any error in HSE06's gap passes into these energies.", "Whether the perfect crystal traps a hole as deeply isn't known.", "With the Fermi level at the valence-band top, the formation energy is 5.96 eV at a charge of +1. By these runs that charge is never stable, and in a larger cell the defect may not keep it.", "N₂ and O₂ are taken as no richer than at 1000 K and 1 bar, and all else is at 0 K. With the Fermi level less than 0.69 eV below the conduction-band bottom its energy is below zero, so it would form until it had pushed the Fermi level back.", "Only the nearest neighbours are listed, so longer bonds may be left out. HSE06 often makes so wide a gap too narrow, by a few tenths of an eV or, in the widest, by over 2 eV, so levels may lie further from one edge or both than is given, and one just inside the true gap may be missed. The edges' error also passes into the formation energies of charged states, and of those with a shallow or localised carrier.", "Another form of this crystal is 4 meV per atom lower, so this one may be unstable to a distortion that this supercell can't hold."]}, "run_times": {"this_property": ["Our DFT code, r²SCAN single point (16 atoms, 48 k-points): 5 s on 4 vCPUs (AMD EPYC 9R45).", "Our DFT code, HSE06 single point with band energies (16 atoms, 24 k-points, bands at 2 k-points): 43 s on 16 vCPUs (Intel Xeon).", "Our DFT code, r²SCAN single point with band energies (16 atoms, 96 k-points, bands at 4 k-points): 10 s on 4 vCPUs (AMD EPYC 9R45).", "Our DFT code, r²SCAN DFPT Γ-point phonons, permittivity and Born charges with their ground state (16 atoms, 48 k-points, further k-points of its own for the field's response): 45 s on 16 vCPUs (AMD EPYC).", "pydefect, finite-size charge corrections, 16 runs: 2 to 7 s each on 4 vCPUs, summing to 50 s.", "Its runs, timed or not, include those on the perfect crystal, and any on an element, but not those behind its hull of competing phases."]}}